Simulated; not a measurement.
{"formula": "ScTi2Cu4", "space_group": "I4/mmm", "property": "relaxed structure and formation energy", "method": {"name": "r²SCAN", "program": "dft", "known_error": "On alloys and other crystals with few anions or none in our tests, it missed measured formation enthalpies by 0.05 eV per atom and volumes by 1.5% on average. Its competing phases and elements may have used any of our builds. Put on one zero, their energies agreed within 0.13 meV per atom in nine of ten, but about one magnetic run in fifty ended in another state."}, "notes": ["A learned potential took the relaxation's first steps, and DFT finished it. No distortion of lower symmetry was looked for, except any that an order of spins or orbitals brings, so the crystal may be unstable against one.", "The hull is built from a list of measured and predicted phases of these elements, in the same method. Most of those were relaxed by a learned potential and then loosely by DFT, which in a few left the potential's cell as it was.", "In our tests the cohesive energies of 22 transition metals missed by 0.4 eV per atom on average, and a compound carries its elements' errors in proportion.", "The states at the Fermi level are averaged over about 0.1 eV.", "A label such as Cu1 counts that element's sites, in the structure's order.", "The formation energy is relative to hcp Sc (ferromagnetic in r²SCAN, unlike the real metal; the moments lower that metal by about 40 meV per Sc atom), ω-Ti (lower in r²SCAN than its usual form) and fcc Cu.", "Our list of phases has no other structure of this formula, so none was compared."], "structure": {"cell": {"a": 3.162, "c": 20.154}, "sites": [["Sc", "2a", 0, 0, 0], ["Ti", "4e", 0, 0, 0.2917], ["Cu", "4e", 0, 0, 0.1384], ["Cu", "4e", 0, 0, 0.4237]], "relaxed_in": "r²SCAN", "before_relaxation": {"source": "a calculated one, made by putting other elements into a structure from the Materials Project or the Crystallography Open Database and relaxing it with the learned potential PET-OMat", "space_group": "I4/mmm", "cell": {"a": 3.181, "c": 20.305}, "sites": [["Sc", "2a", 0, 0, 0], ["Ti", "4e", 0, 0, 0.2912], ["Cu", "4e", 0, 0, 0.1392], ["Cu", "4e", 0, 0, 0.423]]}}, "values": {"formation_energy_eV_per_atom": -0.173, "energy_above_hull_meV_per_atom": 13, "cohesive_energy_eV_per_atom": 4.31, "band_gap_eV": 0.0, "states_at_fermi_level_per_eV_per_atom": 0.53, "unenhanced_sommerfeld_coefficient_mJ_per_K2_per_mol_of_atoms": 1.24, "density_g_per_cm3": 6.51, "volume_Å3_per_atom": 14.4, "magnetic_order": "none", "dimensions_of_bonding": 3, "is_polar": false, "nearest_neighbours_Å": {"Cu–Cu": 2.56, "Ti–Cu": 2.64, "Sc–Cu": 2.71}, "neighbours": {"Sc": "10 Cu (8 at 2.71 and 2 at 2.79 Å) and 4 Sc at 3.16 Å", "Ti": "6 Cu (4 at 2.64, 1 at 2.66 and 1 at 3.09 Å) and 8 Ti (4 at 2.80 and 4 at 3.16 Å)", "Cu1": "4 Cu at 2.56 Å, 5 Ti (4 at 2.64 and 1 at 3.09 Å) and 1 Sc at 2.79 Å", "Cu2": "9 Cu (4 at 2.56, 1 at 3.08 and 4 at 3.16 Å), 1 Ti at 2.66 Å and 4 Sc at 2.71 Å"}, "lowest_mixture_of_other_formulas": [{"formula": "TiCu", "space_group": "P4/nmm", "share_of_atoms": 0.571, "formation_energy_eV_per_atom": -0.143, "structure_is_from": "the Materials Project"}, {"formula": "ScCu2", "space_group": "I4/mmm", "share_of_atoms": 0.429, "formation_energy_eV_per_atom": -0.245, "structure_is_from": "the Materials Project"}], "energy_above_that_mixture_meV_per_atom": 13}, "notes_on_the_results": {"notes": ["No lower state came from starting with parallel or opposed spins."]}, "run_times": {"relaxation_and_ground_state": ["The learned potential PET-MAD, first guess at the structure, which DFT may not use (7 atoms): 13 s on 4 vCPUs (AMD EPYC).", "r²SCAN single point, 2 runs (7 atoms): 4 s (100 k-points, spin-polarised) and 9 s (1,024 k-points) on 4 vCPUs (AMD EPYC 9R45).", "r²SCAN relaxation, 2 runs (7 atoms): 12 s (1,024 k-points, 4 steps) and 13 s (400 k-points, 5 steps) on 4 vCPUs.", "r²SCAN single point, 8 runs (light settings): from 8 s (7 atoms, 484 k-points) to 30 s (14 atoms, 242 k-points, spin-polarised) on 4 vCPUs, summing to 1.9 min.", "r²SCAN single point, 2 runs (14 atoms, spin-polarised, light settings): 22 s (324 k-points) and 23 s (256 k-points) on 16 vCPUs (AMD EPYC).", "r²SCAN single point with band energies (7 atoms, 484 k-points, bands at 198 k-points): 26 s on 4 vCPUs (Intel Xeon Platinum 8488C).", "Together these used 25 vCPU-minutes."]}}